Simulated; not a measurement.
{"formula": "TlSe", "space_group": "I4/mcm", "property": "a U for most anions' p and metals' d shells, and the gap", "method": {"name": "ACBN0, starting from the crystal as relaxed in r²SCAN+rVV10", "program": "Octopus 16.4; Quantum ESPRESSO 7.5", "run_in": "PBEsol+U by ACBN0", "as_run": ["Octopus calculated a U, less its J, for each shell below, from its own orbitals and occupations by ACBN0, self-consistently in PBEsol, without spin or spin–orbit coupling and with no atom moved."], "by_quantity": ["band gap: PBEsol with ACBN0's U's"], "in_general": "ACBN0 gives most anions' p shells and most metals' filled or filling d shells a U, from their Hartree–Fock energy, self-consistently in PBEsol without spin–orbit coupling. Its orbitals aren't orthogonalised, which can change gaps by 1 eV. A magnet starts from its ground state's order, and its orbitals' states aren't searched. On 67 crystals, four magnetic, our tests missed measured gaps by 0.5 eV on average, and by up to 2.4. Octopus calculates the U's and the bands, and Quantum ESPRESSO checks the gap with the same U's. Our own scripts read the gaps from them."}, "notes": ["Octopus calculated a U, less its J, for each shell below, from its own orbitals and occupations by ACBN0, self-consistently in PBEsol, without spin or spin–orbit coupling and with no atom moved.", "The band edges were sought on the k-mesh, and at the ground state's own edges and nearest valleys."], "values": {"band_gap_by_ACBN0_in_eV": 0.16, "mean_U_of_the_most_electronegative_anion's_p_shell_by_ACBN0_in_eV": 3.7}, "structure": {"cell": {"a": 8.023, "c": 7.027}, "sites": [["Tl", "4a", 0, 0, 0.25], ["Tl", "4b", 0, 0.5, 0.25], ["Se", "8h", 0.1802, 0.6802, 0]], "relaxed_in": "r²SCAN+rVV10", "starting_structure": "a measured one from the Crystallography Open Database"}, "notes_on_the_results": {"notes": ["Hubbard U: Tl1 5d 13.91, Tl2 5d 13.53 and Se 4p 3.74 eV. No other shell gets one. A state counts towards a U by its share on that shell, so the U is smaller, often by half, where the shell's band mixes with another.", "Band gap: those U's give 0.16 eV (Quantum ESPRESSO, which checks it, gives 0.16 eV). It is indirect, and the least direct one is 0.96 eV. In plain PBEsol, on the same structure, there is no gap."]}, "run_times": {"this_calculation": ["Octopus, PBEsol ACBN0 self-consistent DFT+U ground state with a second run without U (8 atoms, 2×2×2 k-mesh, 40×40×40 real-space grid): 12 min on 16 vCPUs (AMD EPYC)."]}}